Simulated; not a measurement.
{"formula": "Sc2Ti2Sn2O", "space_group": "I4/mmm", "property": "a calculation that gave no result", "of": {"calculation": "magnetocrystalline anisotropy", "settings": {"functional": "r2SCAN", "self-consistent": false}}, "method": {"name": "magnetocrystalline anisotropy, for the crystal as relaxed in r²SCAN", "program": "dft"}, "notes": ["The remaining notes are on the crystal's structure and ground state.", "r²SCAN can give a metal moments that are too large, or that the real one lacks, and can choose the wrong order."], "caution": "The crystal's structure or ground state is in some doubt; see the notes after the results.", "structure": {"cell": {"a": 4.196, "c": 14.811}, "sites": [["Sc", "4e", 0, 0, 0.1562], ["Ti", "4c", 0, 0.5, 0], ["Sn", "4e", 0, 0, 0.3586], ["O", "2a", 0, 0, 0]], "relaxed_in": "r²SCAN", "starting_structure": "a calculated one from the Alexandria database"}, "ground_state": {"method": "r²SCAN", "program": "dft", "energy_above_hull_meV_per_atom": 83, "magnetic_order": "antiferromagnetic"}, "notes_on_the_results": {"notes": ["The anisotropy is not settled, since the spins' response to spin–orbit coupling could not be solved.", "The remaining notes are on the crystal's structure and ground state.", "In its magnetic order, a distortion strains the crystal by up to 0.5% and shifts atoms by up to 0.07 Å, which is averaged out in the structure that is given."]}, "run_times": {"this_calculation": ["r²SCAN single point with force-theorem magnetic anisotropy, stopped by an error (14 atoms, 225 k-points, spin-polarised): 2.1 min on 16 vCPUs (AMD EPYC)."]}}